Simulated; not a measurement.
{"formula": "SrU2S5", "space_group": "P2_1/c", "property": "electric field gradients and quadrupole couplings", "method": {"name": "r²SCAN", "program": "dft", "known_error": "In our tests on 74 crystals, none a known magnet or with a U, 83 quadrupole couplings lay typically 10% from the measured ones, but small ones can be far off, and in four salts with nearly degenerate d orbitals Fe's Mössbauer splittings were mostly 1.6 to 3 times too large."}, "notes": ["The gradients are for atoms at rest. Vzz is the tensor's principal value of largest size. A coupling is the size of eQVzz/h, for the isotope's tabulated quadrupole moment Q (Stone, IAEA, INDC(NDS)-0833, 2021). A site's number counts its element's sites in the structure's order.", "Spin–orbit coupling is left out, which can move the gradients at and beside U. In our tests it moved some heavy elements' by next to nothing, and Bi's in Bi₂Se₃ by over half.", "The gradients are those of the magnetic state, whose order, uneven filling of the orbitals or slight distortion can give a site a gradient or an asymmetry that the structure's symmetry forbids. Where it makes a site's atoms differ, the largest is given. An NQR line leaves out the hyperfine field of that order, which would split it.", "The remaining notes are on the crystal's structure and ground state.", "A partly filled 5f shell has several states in r²SCAN, and a calculation can end in one that is up to 0.1 eV per atom above the lowest, with another gap and another ranking of the magnetic orders.", "The ground state's moments on uranium are the spins alone, without the orbital moments that spin–orbit coupling brings. The real moments on uranium, and their order, may be quite different, or they may vanish.", "r²SCAN puts the filled 5f levels of uranium too high and the empty ones too low, so the real gap may be much wider than r²SCAN's.", "The ground state's band edges weren't searched for again with spin–orbit coupling, so its gap with that may be too wide. The ground state's two gaps alone don't show whether spin–orbit coupling has inverted the bands.", "r²SCAN can choose the wrong magnetic order, or give one to a crystal that really has none."], "caution": "Some of these results are doubtful; see the notes after them.", "values": {"sites": {"Sr": {"Vzz_1e21_V_per_m2": 3.85, "asymmetry": 0.36, "isotope": "87Sr", "quadrupole_coupling_size_MHz": 28.4, "highest_NQR_line_MHz": 4.68}, "U1": {"Vzz_1e21_V_per_m2": null}, "U2": {"Vzz_1e21_V_per_m2": null}, "S1": {"Vzz_1e21_V_per_m2": 1.99, "asymmetry": 0.91, "Vzz_axis": "at 83° to its shortest bond (to U)", "isotope": "33S", "quadrupole_coupling_size_MHz": 3.35, "highest_NQR_line_MHz": 1.89}, "S2": {"Vzz_1e21_V_per_m2": 1.59, "asymmetry": 0.15, "Vzz_axis": "at 61° to its shortest bond (to U)", "isotope": "33S", "quadrupole_coupling_size_MHz": 2.67, "highest_NQR_line_MHz": 1.34}, "S3": {"Vzz_1e21_V_per_m2": -2.19, "asymmetry": 0.96, "Vzz_axis": "at 27° to its shortest bond (to U)", "isotope": "33S", "quadrupole_coupling_size_MHz": 3.68, "highest_NQR_line_MHz": 2.1}, "S4": {"Vzz_1e21_V_per_m2": -0.95, "asymmetry": 0.52, "Vzz_axis": "at 86° to its shortest bond (to U)", "isotope": "33S", "quadrupole_coupling_size_MHz": 1.59, "highest_NQR_line_MHz": 0.831}, "S5": {"Vzz_1e21_V_per_m2": 1.59, "asymmetry": 0.69, "Vzz_axis": "at 40° to its shortest bond (to U)", "isotope": "33S", "quadrupole_coupling_size_MHz": 2.66, "highest_NQR_line_MHz": 1.43}}}, "structure": {"cell": {"a": 8.287, "b": 7.511, "c": 11.816, "beta": 90.37}, "sites": [["Sr", "4e", 0.007, 0.0435, 0.3282], ["U", "4e", 0.2505, 0.5676, 0.4925], ["U", "4e", 0.4979, 0.5179, 0.1783], ["S", "4e", 0.0375, 0.1746, 0.0808], ["S", "4e", 0.2667, 0.692, 0.7154], ["S", "4e", 0.2749, 0.1641, 0.8117], ["S", "4e", 0.2836, 0.5448, 0.9984], ["S", "4e", 0.4594, 0.1584, 0.1004]], "relaxed_in": "r²SCAN", "starting_structure": "a calculated one from the Materials Project"}, "ground_state": {"method": "r²SCAN", "program": "dft", "energy_above_hull_meV_per_atom": 0, "magnetic_order": "ferromagnetic"}, "notes_on_the_results": {"notes": ["In 10²¹ V/m², Vzz comes out as +11.4 (asymmetry 0.42) at U1 and −17.3 (asymmetry 0.73) at U2. That isn't given as a value, since the f shell may be partly filled, and this calculation can't be relied on for which of its orbitals are filled.", "By Löwdin's projections, S1's p orbital along the axis of Vzz holds 1.55 electrons, and the two across it 1.52 each on average; S2's p orbital along the axis of Vzz holds 1.53 electrons, and the two across it 1.54 each on average; S3's p orbital along the axis of Vzz holds 1.55 electrons, and the two across it 1.53 each on average. These counts move charge from anions to cations, so they compare only between sites with like neighbours, and to about 0.03 electron. In our tests an imbalance of under 0.2 electron followed the gradient poorly.", "Where the asymmetry is near 1, Vzz's sign and axis say little."]}, "run_times": {"this_property": ["r²SCAN single point with electric field gradients (32 atoms, 64 k-points, spin-polarised): 34 min on 16 vCPUs (AMD EPYC).", "r²SCAN single point (32 atoms, 64 k-points, spin-polarised): 34 min on 16 vCPUs (AMD EPYC).", "Together these used 18 vCPU-hours."]}}